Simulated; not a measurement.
{"formula": "MnAl2(PO4)2(OH)2·8H2O", "space_group": "P-1", "property": "orbital make-up of the electronic states", "method": {"name": "r²SCAN+U (U = 1.7 eV on Mn), with Löwdin's projections of the states", "program": "our DFT code", "known_error": "In our tests on eleven compounds of Cr to Ni, VASP's U, which acts on other orbitals than our DFT code's, gave the d states 1 to 9 points more of the valence edge, in one made the lowest empty state another band's, and moved the d states' centre up by up to 0.4 eV and the anion's p down by up to 0.6 in the five where those were compared, while another choice of orbitals often changes a share by 10 to 60% of itself."}, "notes": ["Our DFT code projects the states on free atoms' orbitals, made orthogonal by Löwdin's method, and our own script averages over energy, so counts and shares are approximate.", "A shell's centre is the mean energy of the middle 80% of its filled states, over all its element's atoms, and its marks are the means around their 10% and 90% points. Its count includes its share of the bonds, so a formally empty shell has one too.", "What a shell has below the lowest energy that is counted, as in the 2s bands of N, O and F, is left out, so its count can be short.", "Energies are from the valence-band top, and states are counted down to −12 eV. A shell may have gaps between its marks, so its centre is a mean and needn't be a level. Weight in a distant band can pull a mark far out, and the centre too.", "The U lowers the filled states of the shell that it acts on and raises the empty ones, so these figures depend on its size.", "The shares of the highest filled and the lowest empty state are means over any states that are degenerate with them. Those within 0.3 eV can differ, since a flatter band nearby can outweigh that state.", "The remaining notes are on the crystal's structure and ground state.", "In our tests on oxides of divalent Mn or Ni, the gap in r²SCAN with a U was mostly too narrow, by up to 1.8 eV.", "r²SCAN+U can choose the wrong magnetic order, or give one to a crystal that really has none."], "caution": "Some of these results are doubtful; see the notes after them.", "values": {"filled_shells": {"Mn 3d": {"electrons_per_atom": 5.2, "centre_eV": -1.8, "lower_mark_eV": -4.9, "upper_mark_eV": -0.1}, "Al 3p": {"electrons_per_atom": 0.7, "centre_eV": -6.17, "lower_mark_eV": -8.9, "upper_mark_eV": -3.7}, "H 1s": {"electrons_per_atom": 0.4, "centre_eV": -8.1, "lower_mark_eV": -9.2, "upper_mark_eV": -5.5}, "P 3p": {"electrons_per_atom": 1.1, "centre_eV": -6.35, "lower_mark_eV": -8.0, "upper_mark_eV": -3.8}, "O 2p": {"electrons_per_atom": 5.1, "centre_eV": -4.65, "lower_mark_eV": -8.6, "upper_mark_eV": -2.1}}, "shares_within_0.3_eV_of_the_valence_band_top_percent": {"Mn 3d": 62, "O 2p": 32, "the rest": 5}, "shares_within_0.3_eV_of_the_conduction_band_bottom_percent": {"H 1s": 43, "O 2p": 3, "Al 3p": 1, "the rest": 52}, "shares_of_the_highest_filled_state_percent": {"Mn 3d": 62, "O 2p": 33, "the rest": 4}, "shares_of_the_lowest_empty_state_percent": {"H 1s": 43, "O 2p": 2, "the rest": 55}, "other_spins_edge_below_the_valence_band_top_eV": 1.42, "other_spins_edge_above_the_conduction_band_bottom_eV": 0.11, "top_and_bottom_have_opposite_spins": false}, "structure": {"cell": {"a": 5.234, "b": 6.934, "c": 10.328, "alpha": 96.74, "beta": 101.66, "gamma": 110.38}, "sites": [["Mn", "1a", 0, 0, 0], ["Al", "1f", 0.5, 0, 0.5], ["Al", "1h", 0.5, 0.5, 0.5], ["H", "2i", 0.0855, 0.6537, 0.813], ["H", "2i", 0.09, 0.5769, 0.264], ["H", "2i", 0.1682, 0.6726, 0.5116], ["H", "2i", 0.1941, 0.4059, 0.9505], ["H", "2i", 0.3158, 0.4951, 0.72], ["H", "2i", 0.3055, 0.9306, 0.2064], ["H", "2i", 0.3247, 0.4239, 0.1029], ["H", "2i", 0.3901, 0.3022, 0.6712], ["H", "2i", 0.463, 0.0153, 0.8713], ["P", "2i", 0.0123, 0.9222, 0.6636], ["O", "2i", 0.0848, 0.51, 0.8026], ["O", "2i", 0.0937, 0.905, 0.8123], ["O", "2i", 0.129, 0.2988, 0.4274], ["O", "2i", 0.1872, 0.9579, 0.352], ["O", "2i", 0.2609, 0.331, 0.0155], ["O", "2i", 0.2856, 0.0439, 0.6244], ["O", "2i", 0.3317, 0.9225, 0.1147], ["O", "2i", 0.3559, 0.7095, 0.497], ["O", "2i", 0.4574, 0.4582, 0.682]], "relaxed_in": "r²SCAN+U (U = 1.7 eV on Mn)", "starting_structure": "a calculated one from the Materials Project"}, "ground_state": {"method": "r²SCAN+U", "program": "our DFT code", "energy_above_hull_meV_per_atom": 1, "magnetic_order": "ferromagnetic", "kind_of_order_is_decided_in_this_method": false}, "notes_on_the_results": {"notes": ["The rest of the states lies in shells that aren't named, such as most elements' outer s, or in no orbital, as between the atoms. At the conduction-band bottom it is so large that the named shells are a poor description. Most metals' empty p shells aren't projected on, so their neighbours' counts and shares take in part of that weight.", "The remaining notes are on the crystal's structure and ground state.", "The magnetic order is undecided, since the lowest states are too close to rank with confidence.", "The gap depends on the order: in r²SCAN+U and on the same k-points, another state, with opposed spins and no net moment, has a gap that is 0.07 eV wider."]}, "run_times": {"this_property": ["Our DFT code, r²SCAN+U single point with density of states (41 atoms, 72 k-points, 648-point k-mesh for the density of states, spin-polarised): 11 min on 16 vCPUs (AMD EPYC)."]}}